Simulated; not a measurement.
{"formula": "FeNiPd4", "space_group": "Cmmm", "property": "band gap", "method": {"name": "HSE06, without phonons or spin–orbit coupling", "program": "dft", "known_error": "In our tests HSE06 closed several narrow gaps, of up to 0.3 eV, and an optical one of 0.75 eV. A zero can also be false where the real crystal has a lower symmetry."}, "notes": ["The remaining notes are on the crystal's structure and ground state.", "r²SCAN can give a metal moments that are too large, or that the real one lacks, and can choose the wrong order."], "values": {"band_gap_eV": 0.0}, "structure": {"cell": {"a": 3.888, "b": 10.988, "c": 3.889}, "sites": [["Fe", "2a", 0, 0, 0], ["Ni", "2c", 0.5, 0, 0.5], ["Pd", "4i", 0, 0.344, 0], ["Pd", "4j", 0, 0.1576, 0.5]], "relaxed_in": "r²SCAN", "starting_structure": "a guess, made by putting other elements into another crystal's structure, and relaxing or resizing it with learned potentials"}, "ground_state": {"method": "r²SCAN", "program": "dft", "energy_above_hull_meV_per_atom": 0, "band_gap_eV": 0.0, "magnetic_order": "ferromagnetic"}, "notes_on_the_results": {"notes": ["Neither spin has a gap at the Fermi level in HSE06."]}, "run_times": {"this_property": ["HSE06 single point with band energies (6 atoms, 300 k-points, bands at 11 k-points, spin-polarised): 9.4 min on 16 vCPUs (AMD EPYC).", "HSE06 single point (6 atoms, 300 k-points, spin-polarised): 4.3 min on 16 vCPUs (AMD EPYC).", "Together these used 3.7 vCPU-hours."]}}